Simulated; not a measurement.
{"formula": "La6Sb3AsSe2", "space_group": "C2/m", "property": "orbital make-up of the electronic states", "method": {"name": "r²SCAN+rVV10, with Löwdin's projections of the states", "program": "our DFT code", "known_error": "In our tests on 61 crystals, our DFT code and VASP agreed within 0.05 eV on a centre and 1 point on a share nine times in ten, but another choice of orbitals often changes a share by 10 to 60% of itself, and typically moves a centre by 0.1 eV, or by 0.3 for an early metal's d and 0.7 for a metal's p."}, "notes": ["Our DFT code projects the states on free atoms' orbitals, made orthogonal by Löwdin's method, and our own script averages over energy, so counts and shares are approximate.", "A shell's centre is the mean energy of the middle 80% of its filled states, over all its element's atoms, and its marks are the means around their 10% and 90% points. Its count includes its share of the bonds, so a formally empty shell has one too.", "Energies are from the Fermi level, and states are counted down to −12 eV, or −17 for La 5d, Sb 5s, Sb 5p, As 4s, As 4p and Se 4p. A shell may have gaps between its marks, so its centre is a mean and needn't be a level. Weight in a distant band can pull a mark far out, and the centre too.", "Densities of states are of both spins, and are converged to about 5%, except beside narrow peaks and in dips. Those at the Fermi level are averaged over about 0.1 eV, so beside a steep edge they take in its tail.", "The rest of the states lies in shells that aren't named, such as most elements' outer s, or in no orbital, as between the atoms. Most metals' empty p shells aren't projected on, so their neighbours' counts and shares take in part of that weight.", "The d shell of La is wide enough to take in part of the neighbours' states, so its weight in the filled states and at the Fermi level can be too high.", "The f shell of La is empty in the free atom, so its count is mixed in from other states, and its weight in the filled states and at the Fermi level depends much on the projection.", "These states are calculated without spin–orbit coupling, which would split Sb 5p and Se 4p."], "structure": {"cell": {"a": 19.479, "b": 4.478, "c": 8.929, "beta": 103.06}, "sites": [["La", "4i", 0.1621, 0, 0.5854], ["La", "4i", 0.1679, 0, 0.0785], ["La", "4i", 0.4987, 0, 0.2605], ["Sb", "2a", 0, 0, 0], ["Sb", "4i", 0.3319, 0, 0.6675], ["As", "2c", 0, 0, 0.5], ["Se", "4i", 0.3329, 0, 0.166]], "relaxed_in": "r²SCAN+rVV10", "starting_structure": "a calculated one from the Alexandria database"}, "values": {"filled_shells": {"La 5d": {"electrons_per_atom": 2.0, "centre_eV": null, "lower_mark_eV": null, "upper_mark_eV": -0.7}, "La 4f": {"electrons_per_atom": 0.2, "centre_eV": -2.04, "lower_mark_eV": -4.7, "upper_mark_eV": -0.3}, "Sb 5s": {"electrons_per_atom": 1.5, "centre_eV": -9.08, "lower_mark_eV": -9.3, "upper_mark_eV": -8.8}, "Sb 5p": {"electrons_per_atom": 3.7, "centre_eV": -2.24, "lower_mark_eV": -3.2, "upper_mark_eV": -1.6}, "As 4s": {"electrons_per_atom": 1.5, "centre_eV": -10.49, "lower_mark_eV": -10.6, "upper_mark_eV": -10.1}, "As 4p": {"electrons_per_atom": 3.8, "centre_eV": -2.52, "lower_mark_eV": -3.2, "upper_mark_eV": -1.7}, "Se 4p": {"electrons_per_atom": 4.5, "centre_eV": -4.2, "lower_mark_eV": -4.6, "upper_mark_eV": -3.2}}, "states_at_the_fermi_level_per_eV_per_atom": 0.35, "mean_states_per_eV_per_atom_in_ranges_from_the_fermi_level": {"−1.5 to 0 eV": 0.18, "−0.3 to 0 eV": 0.3, "0 to 0.3 eV": 0.41, "0 to 1.5 eV": 0.84}, "shares_at_the_fermi_level_percent": {"La 5d": 74, "La 4f": 12, "Sb 5p": 6, "Se 4p": 2, "As 4p": 2, "the rest": 4}, "states_at_the_fermi_level_per_eV_per_atom_of_its_element": {"La 5d": 0.52, "La 4f": 0.084, "Sb 5s": 0.001, "Sb 5p": 0.087, "As 4s": 0.002, "As 4p": 0.068, "Se 4p": 0.048}}, "ground_state": {"method": "r²SCAN+rVV10", "program": "our DFT code", "energy_above_hull_meV_per_atom": 16, "magnetic_order": "none"}, "notes_on_the_results": {"notes": ["Part of La 5d lies far down, among the s bands, which pull its lower mark down to −7.8 eV, and can pull its centre too, which comes out at −2.87 eV, so neither is given as a value.", "Within 1.5 eV of the Fermi level the density of states, per eV and atom and averaged over about 0.1 eV, is highest (2.58) at the upper end of that range. Within 1.5 eV of the Fermi level it is lowest (0.037) at −0.95 eV."]}, "run_times": {"this_property": ["Our DFT code, r²SCAN+rVV10 single point with density of states (12 atoms, 256 k-points, 1,800-point k-mesh for the density of states): 4.6 min on 16 vCPUs (Intel Xeon)."]}}